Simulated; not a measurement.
{"formula": "Ba2Cu3O5", "space_group": "Immm", "property": "relaxed structure and formation energy", "method": {"name": "r²SCAN", "program": "dft", "known_error": "On oxides and halides in our tests, it missed measured formation enthalpies by 0.07 eV per atom and volumes by 1% on average. Its competing phases and elements may have used one too. Put on one zero, their energies agreed within 0.13 meV per atom in nine of ten, but about one magnetic run in fifty ended in another state."}, "notes": ["The hull is built from a list of measured and predicted phases of these elements, in the same method. Most of those were relaxed by a learned potential and then loosely by DFT, which in a few left the potential's cell as it was.", "In our tests the cohesive energies of 22 transition metals missed by 0.4 eV per atom on average, and a compound carries its elements' errors in proportion.", "The states at the Fermi level are averaged over about 0.1 eV.", "A label such as Cu1 counts that element's sites, in the structure's order.", "The formation energy is relative to bcc Ba, fcc Cu and O₂ molecules.", "Without a U, r²SCAN can turn an insulating oxide or halide with moments into a metal.", "r²SCAN can give a metal moments that are too large, or that the real one lacks, and can choose the wrong order."], "values": {"formation_energy_eV_per_atom": -1.593, "energy_above_hull_meV_per_atom": 53, "cohesive_energy_eV_per_atom": 4.59, "band_gap_eV": 0.0, "states_at_fermi_level_per_eV_per_atom": 0.18, "unenhanced_sommerfeld_coefficient_mJ_per_K2_per_mol_of_atoms": 0.43, "density_g_per_cm3": 6.56, "volume_Å3_per_atom": 13.8, "magnetic_order": "antiferromagnetic", "kind_of_order_is_decided_in_this_method": true, "net_moment_μB_per_formula_unit": 0.0, "dimensions_of_bonding": 3, "is_polar": false, "nearest_neighbours_Å": {"Cu–O": 1.89, "Ba–O": 2.74}, "neighbours": {"Ba": "8 O (4 at 2.74, 2 at 2.76 and 2 at 3.13 Å) and 1 Cu at 3.11 Å [2 more O at 3.33 Å]", "Cu1": "4 O (2 at 1.89 and 2 at 1.99 Å) [CuO₄ square]", "Cu2": "5 O (2 at 1.98, 2 at 2.04 and 1 at 2.18 Å) [CuO₅ square pyramid]", "O1": "2 Cu at 1.99 Å (180° apart) and 4 Ba at 2.76 Å", "O2": "2 Cu at 1.89 and 2.18 Å (180° apart) and 4 Ba at 2.74 Å", "O3": "4 Cu (2 at 1.98 and 2 at 2.04 Å) and 2 Ba at 3.13 Å"}, "shortest_distances_of_other_pairs_Å": {"Cu–Cu": 2.93, "Ba–Ba": 3.77}, "lowest_mixture_of_other_formulas": [{"formula": "BaCuO2", "space_group": "Cmcm", "share_of_atoms": 0.8, "formation_energy_eV_per_atom": -1.864, "structure_is_from": "the Materials Project"}, {"formula": "CuO", "space_group": "C2/c", "share_of_atoms": 0.2, "formation_energy_eV_per_atom": -0.771, "structure_is_from": "the Materials Project"}], "energy_above_that_mixture_meV_per_atom": 53}, "structure": {"cell": {"a": 3.775, "b": 3.98, "c": 18.369}, "sites": [["Ba", "4i", 0, 0, 0.3907], ["Cu", "2a", 0, 0, 0], ["Cu", "4i", 0, 0, 0.2216], ["O", "2d", 0.5, 0, 0.5], ["O", "4i", 0, 0, 0.103], ["O", "4j", 0.5, 0, 0.2547]], "relaxed_in": "r²SCAN", "before_relaxation": {"source": "a calculated one from the Open Quantum Materials Database", "space_group": "Immm", "cell": {"a": 3.734, "b": 3.994, "c": 18.33}, "sites": [["Ba", "4i", 0, 0, 0.3895], ["Cu", "2a", 0, 0, 0], ["Cu", "4i", 0, 0, 0.2205], ["O", "2d", 0.5, 0, 0.5], ["O", "4i", 0, 0, 0.1028], ["O", "4j", 0.5, 0, 0.2577]]}}, "notes_on_the_results": {"notes": ["DFT reaches this structure both by itself and after a learned potential has taken the relaxation's first steps. No distortion of lower symmetry was looked for, except any that an order of spins or orbitals brings, so the crystal may be unstable against one.", "Through its 8 O, Ba shares faces with 2 Ba, edges with 3 Ba and 9 Cu, and corners with 6 Ba and 2 Cu. Through its 4 O, Cu1 shares edges with 8 Ba, and corners with 4 Cu (Cu–O–Cu 180°). Through its 5 O, Cu2 shares edges with 5 Ba and 4 Cu, and corners with 2 Ba and 5 Cu (Cu–O–Cu 144 to 180°).", "Another structure of this formula, one built by analogy in space group Cmmm, lies 24 meV per atom below the crystal. That structure has a formation energy of −1.616 eV per atom and 14.9 Å³ per atom, and is listed with 10 atoms in its primitive cell. On its own mesh of k-points, that structure's gap is 0.8 eV in r²SCAN (a full calculation may find another magnetic order, and a gap that differs by about 1 eV).", "The relaxed crystal is itself among the listed phases, one built by analogy.", "Its electrons could fill whole bands, but these overlap the next by at least 0.70 eV."]}, "run_times": {"relaxation_and_ground_state": ["The learned potential PET-MAD, first guess at the structure, which DFT may not use (10 atoms): 14 s on 4 vCPUs (AMD EPYC).", "r²SCAN single point, 11 runs: from 9 s (10 atoms, 144 k-points, light settings) to 42 s (20 atoms, 64 k-points, spin-polarised, light settings) on 4 vCPUs (AMD EPYC), summing to 4.0 min.", "r²SCAN single point, 11 runs (spin-polarised): from 14 s (20 atoms, 64 k-points, light settings) to 69 s (20 atoms, 400 k-points) on 16 vCPUs, summing to 4.8 min.", "r²SCAN relaxation, 4 runs (spin-polarised): from 10 s (10 atoms, 100 k-points, 4 steps) to 60 s (20 atoms, 150 k-points, 6 steps) on 16 vCPUs (AMD EPYC), summing to 2.1 min.", "r²SCAN single point with band energies (20 atoms, 400 k-points, bands at 225 k-points, spin-polarised): 3.2 min on 16 vCPUs (Intel Xeon).", "Together these used 3.0 vCPU-hours."]}}